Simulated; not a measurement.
{"formula": "ZrCu", "space_group": "P2_1/m", "property": "orbital make-up of the electronic states", "method": {"name": "r²SCAN, with Löwdin's projections of the states", "program": "our DFT code", "known_error": "In our tests on 61 crystals, our DFT code and VASP agreed within 0.05 eV on a centre and 1 point on a share nine times in ten, but another choice of orbitals often changes a share by 10 to 60% of itself, and typically moves a centre by 0.1 eV, or by 0.3 for an early metal's d and 0.7 for a metal's p."}, "notes": ["Our DFT code projects the states on free atoms' orbitals, made orthogonal by Löwdin's method, and our own script averages over energy, so counts and shares are approximate.", "A shell's centre is the mean energy of the middle 80% of its filled states, over all its element's atoms, and its marks are the means around their 10% and 90% points. Its count includes its share of the bonds, so a formally empty shell has one too.", "Energies are from the Fermi level, and states are counted down to −12 eV, or −17 for Zr 4d. A shell may have gaps between its marks, so its centre is a mean and needn't be a level. Weight in a distant band can pull a mark far out, and the centre too.", "Densities of states are of both spins, and are converged to about 5%, except beside narrow peaks and in dips. Those at the Fermi level are averaged over about 0.1 eV, so beside a steep edge they take in its tail.", "The rest of the states lies in shells that aren't named, such as most elements' outer s, or in no orbital, as between the atoms. Most metals' empty p shells aren't projected on, so their neighbours' counts and shares take in part of that weight."], "structure": {"cell": {"a": 3.282, "b": 4.125, "c": 5.289, "beta": 103.26}, "sites": [["Zr", "2e", 0.1378, 0.25, 0.298], ["Cu", "2e", 0.4366, 0.25, 0.8559]], "relaxed_in": "r²SCAN", "starting_structure": "a calculated one from the Materials Project"}, "values": {"filled_shells": {"Zr 4d": {"electrons_per_atom": 3.2, "centre_eV": -1.8, "lower_mark_eV": -4.4, "upper_mark_eV": -0.2}, "Cu 3d": {"electrons_per_atom": 9.6, "centre_eV": -3.59, "lower_mark_eV": -4.3, "upper_mark_eV": -2.8}}, "states_at_the_fermi_level_per_eV_per_atom": 0.84, "mean_states_per_eV_per_atom_in_ranges_from_the_fermi_level": {"−1.5 to 0 eV": 0.84, "−0.3 to 0 eV": 1.1, "0 to 0.3 eV": 0.75, "0 to 1.5 eV": 0.84}, "shares_at_the_fermi_level_percent": {"Zr 4d": 75, "Cu 3d": 9, "the rest": 15}, "states_at_the_fermi_level_per_eV_per_atom_of_its_element": {"Zr 4d": 1.27, "Cu 3d": 0.16}}, "ground_state": {"method": "r²SCAN", "program": "our DFT code", "energy_above_hull_meV_per_atom": 30, "magnetic_order": "none"}, "notes_on_the_results": {"notes": ["Within 1.5 eV of the Fermi level the density of states, per eV and atom and averaged over about 0.1 eV, is highest (1.24) at −0.25 eV. It stays above half of that from −0.78 to +1.33 eV. Within 1.5 eV of the Fermi level it is lowest (0.53) at the upper end of that range.", "The remaining notes are on the crystal's structure and ground state.", "Another structure of this formula, one from the Materials Project in space group Cm, lies 8 meV per atom below the crystal."]}, "run_times": {"this_property": ["Our DFT code, r²SCAN single point with density of states (4 atoms, 693 k-points, 4,368-point k-mesh for the density of states): 9 s on 16 vCPUs (AMD EPYC)."]}}